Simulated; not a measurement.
{"what": "Modifying a surface, as before an etch: added F, on bare HfN(100)", "coverage": "8 F atoms in the cell, which is 9.8 per nm², or 1 for each (1×1) cell of the unreconstructed face", "series": "The coverage changes, through 1, 2, 4, 6, 8, 12, 16 and 24 in the cell.", "method": "Plane-wave PAW DFT in our DFT code, with a smooth cutoff centred on 570 eV, a shifted 4×4 mesh, a dipole correction, and Gaussian smearing of 0.2 eV, extrapolated to zero. Slabs and gases were relaxed in r²SCAN+rVV10. RPBE and rev-vdW-DF2 are single points on the r²SCAN+rVV10 structures and lattice, and of those only rev-vdW-DF2 has dispersion. The cell keeps the untreated lattice, so a modified layer can be strained. Energies have no zero-point, thermal or spin–orbit terms, and none is a barrier. Each slab's energy had a search for lower electronic states, spin-polarised ones included. Each gas is the lowest of a few shapes, in each functional's own lowest spin, which needn't be the measured ground state.", "starting_surface": "Hf₃₂N₃₂, over 81.5 Å². The slab was cut from the bulk crystal, with 4 atomic layers. The lowest 2 are held at the bulk's places.", "search": "Basin hopping with short anneals, on the learned potentials PET-MAD-XS and PET-MAD-S (1.6), which have no spin, tried 11,606 structures, with the added atoms on the surface, in its bonds and beneath it. From the lowest, 200 more were tried on another learned potential. The lowest structures on like materials and with other added elements were also tried here, first on a learned potential. The surface's own atoms could move, but none was added or lost. A structure didn't count if a molecule had come off, if two like added atoms had bonded, if one lay among the held atoms, or if it stood over 6 Å above the starting top. DFT calculated 19 of them and relaxed 2, with PET-MAD-S choosing the optimiser's steps. DFT ranked them without spin, apart from the few that had a search for lower states, and then tried 17 of the others again with spin. The lowest in this cell needn't be the real surface's form, nor one that it can reach.", "known_errors": "This surface's values haven't been checked against measurements. On elemental metals, r²SCAN+rVV10 overbound 14 measured adatoms by a mean 12% of their bonds (0.41 eV), and RPBE erred by 5%. Against nine measured enthalpies of reactions among main-group gases, the bare electronic energies were off by a mean 2% (0.16 eV) in r²SCAN+rVV10, 8% in RPBE, 5% in rev-vdW-DF2 and 2% in HSE06. Against four of tungsten's fluorides, which also lack spin–orbit coupling, r²SCAN+rVV10 overbound by a mean 7% (0.9 eV). Removal energies haven't been checked against measurements, and aren't etch rates. They can jump by several eV between coverages, with how well the hole heals. Of about 1,600 whose remaining atoms another calculation also reached, a fifth were over 10% lower with the rest in its lowest known form. RPBE's removal energies can be far below the others'. In one test each on Si, TiN and HfO₂, relaxing the slabs in RPBE at its own volume raised them by 1, 5 and 19% (up to 0.65 eV), which closed under a fifth of that difference. A second search, twice as hard and from another seed, ended over 0.05 eV a cell above or below the first in 3 of 78 plain overlayers, and in 33 of 76 rebuilt layers. Those 33 differed by a median 3% of the mean reaction energy (0.04 eV), and four by over 10%. On the same structures and one k-point, VASP differed from our DFT code by a mean 0.7% in both 173 reaction energies (0.01 eV) and 100 removal energies (0.03 eV). Lower structures can still have been missed. A rebuilt layer's shift of levels depends on the structure that its search ended in, which all the methods share. In 76 such layers a second search moved it by a mean 22% (0.24 eV) in r²SCAN+rVV10, and by up to 2 eV, with a change of sign. It moved 78 plain overlayers' shifts by a mean 4%, and seven of those by 0.05 to 0.5 eV.", "doubts": ["Some of these results are doubtful; see the notes after them."], "lowest_structure_in_r²SCAN+rVV10": "Back bonds broken in the cell: 5. Added atoms that lie beneath a neighbour: 0. Atoms other than H, N, O, S and halogens that lie over 1.2 Å from the starting places that they best match: 1 Hf (up to 5.7 Å; 1 lifted by over 1.5 Å, and at most 2.6). New bonds among the surface's own atoms: 1 Hf–N.", "reaction_energies_eV (negative is downhill)": [{"reaction": "1/2 F₂(g) → F(surface)", "mean_from_the_starting_surface": {"r²SCAN+rVV10": -5.28, "RPBE": -4.69, "rev-vdW-DF2": -4.88}, "methods_on_its_sign": "they agree", "mean_from_6_to_8_in_the_cell": {"r²SCAN+rVV10": -5.09, "RPBE": -4.49, "rev-vdW-DF2": -4.66}}, {"reaction": "F(g) → F(surface)", "mean_from_the_starting_surface": {"r²SCAN+rVV10": -6.15, "RPBE": -5.67, "rev-vdW-DF2": -6.06}, "methods_on_its_sign": "they agree"}, {"reaction": "HF(g) → F(surface) + 1/2 H₂(g)", "mean_from_the_starting_surface": {"r²SCAN+rVV10": -2.47, "RPBE": -1.99, "rev-vdW-DF2": -2.17}, "methods_on_its_sign": "they agree"}], "taking_off_an_atom": {"about": "The energy to take one atom of the surface into the gas, alone or with ligands from within 5 Å. PET-MAD-S ranked up to 12 unlike atoms that have enough within that reach, mostly with only their own and the nearest others, and DFT relaxed what the easiest of those left behind. That had no further search, so each value is an upper bound on its reaction's energy in this cell. A lone atom was taken from a modified site. Bonds and moves are net changes, since a like atom can drop into the hole. Only these products were tried.", "from_this_surface": [{"leaves_as": "HfF(g)", "its_unpaired_electrons_in_r²SCAN+rVV10": 1, "energy_eV": {"r²SCAN+rVV10": 7.83, "RPBE": 6.28, "rev-vdW-DF2": 7.6}, "methods_on_the_sign": "they agree", "bonds_cut": {"Hf–N": 5}, "its_ligands": "It had 1 of its 1 ligand already.", "atoms_tried": 6, "largest_move_of_the_rest_Å": 0.19, "doubts": ["Some of these results are doubtful; see the notes after them."], "notes_on_the_results": {"doubts": ["It's magnetic in r²SCAN+rVV10 (1.2 μB over all atoms) but hardly or not at all in RPBE, so that may be r²SCAN's known excess of magnetism."]}}, {"leaves_as": "HfF₄(g)", "its_unpaired_electrons_in_r²SCAN+rVV10": 0, "energy_eV": {"r²SCAN+rVV10": 4.46, "RPBE": 2.25, "rev-vdW-DF2": 3.7}, "methods_on_the_sign": "they agree", "bonds_cut": {"Hf–N": 1, "Hf–F": 4}, "its_ligands": "It had 4 of its 4 ligands already.", "atoms_tried": 6, "largest_move_of_the_rest_Å": 0.24, "doubts": ["Some of these results are doubtful; see the notes after them."], "notes_on_the_results": {"doubts": ["It's magnetic in r²SCAN+rVV10 (1.1 μB over all atoms) but hardly or not at all in RPBE, so that may be r²SCAN's known excess of magnetism."]}}, {"leaves_as": "NF₃(g)", "its_unpaired_electrons_in_r²SCAN+rVV10": 0, "energy_eV": {"r²SCAN+rVV10": 18.05, "RPBE": 15.76, "rev-vdW-DF2": 16.64}, "methods_on_the_sign": "they agree", "bonds_cut": {"Hf–N": 4, "Hf–F": 3}, "its_ligands": "It had none of its 3 ligands, and took 3 from other atoms.", "atoms_tried": 6, "largest_move_of_the_rest_Å": 0.36, "doubts": ["Some of these results are doubtful; see the notes after them."], "notes_on_the_results": {"doubts": ["It's magnetic in r²SCAN+rVV10 (0.8 μB over all atoms) but hardly or not at all in RPBE, so that may be r²SCAN's known excess of magnetism."]}}], "from_the_starting_surface": [{"leaves_as": "Hf(g)", "its_unpaired_electrons_in_r²SCAN+rVV10": 2, "energy_eV": {"r²SCAN+rVV10": 8.68, "RPBE": 7.59, "rev-vdW-DF2": 8.72}, "methods_on_the_sign": "they agree", "bonds_cut": {"Hf–N": 5}, "atoms_tried": 1, "largest_move_of_the_rest_Å": 0.16}]}, "the_modified_layer": {"about": "All in r²SCAN+rVV10, as means over each group. For the surface's own atoms, two numbers are the values before and after the modification. Bonds are judged by distance. A back bond joins two of the starting surface's atoms, other than H and terminal groups, and counts as broken once it's 25% longer or another atom has gone into it. ICOHP (more negative for a stronger covalent bond, and not a bond energy) and the bond order ICOBI come from our DFT code's own, still provisional projection, and compare only between bonds of the same elements. Bader's charges are left out where their basins are in doubt. Löwdin's depend on the projection, and show only trends.", "added_atoms": [{"atoms": "4 F, bonded to 2 Hf", "height_over_those_Å": 0.88, "Bader_charge_e": -0.75, "Löwdin_charge_e": -0.41, "F–Hf": {"length_Å": 2.087, "range_Å": [2.02, 2.16], "ICOHP_eV": -4.34, "ICOBI": 0.44}}, {"atoms": "4 F, bonded to 1 Hf", "height_over_those_Å": 1.89, "Bader_charge_e": -0.69, "Löwdin_charge_e": -0.4, "F–Hf": {"length_Å": 1.892, "ICOHP_eV": -7.56, "ICOBI": 0.89}}], "lowest_and_highest_added_atom_over_the_starting_top_Å": [2.03, 4.28], "mean_distance_to_the_nearest_like_added_atom_Å": {"F": 3.02}, "the_surface's_atoms": [{"atoms": "7 Hf, bonded to 1 F of the added atoms", "rise_Å": 0.18, "Bader_charge_e": [2.04, 2.42], "change_of_Löwdin_charge_e": 0.34, "back_bonds_an_atom": {"before": 5.0, "kept": 5.0}, "kept_back_bonds": {"to": "N", "length_Å": [2.238, 2.258], "ICOHP_eV": [-4.08, -4.04], "ICOBI": [0.585, 0.563]}}, {"atoms": "1 lifted Hf, bonded to 5 F of the added atoms", "rise_Å": 2.57, "Bader_charge_e": [2.04, 2.83], "change_of_Löwdin_charge_e": 0.92, "back_bonds_an_atom": {"before": 5.0, "kept": 0.0, "broken": 5.0, "new": {"N": 1.0}}}], "broken_back_bonds_in_the_cell": 5, "the_cell's_net_and_summed_absolute_moments_μB": {"after": [1.28, 1.2], "note": "1.2 of that last sum lies on the held atoms at the slab's back, and not in the modified layer."}}, "levels_eV": {"work_function_before_and_after": {"r²SCAN+rVV10": [2.45, 5.12], "RPBE": [2.22, 4.95], "rev-vdW-DF2": [2.84, 5.34]}, "its_change": {"r²SCAN+rVV10": 2.67, "RPBE": 2.73, "rev-vdW-DF2": 2.5}}, "other_structures": {"others_that_r²SCAN+rVV10_relaxed_to_within_0.01_to_0.2_eV_a_cell": 0, "some_with_other_sites_or_bonds (which needn't be the next lowest)": [{"r²SCAN+rVV10_energy_above_this_one_eV_a_cell": 0.21, "added_atoms": "8 F bonded to 1 Hf. Broken bonds of the surface's own: 0."}]}, "structure": {"about": "Relaxed in r²SCAN+rVV10, in Cartesian Å, and without its 32 deepest atoms.", "cell": [[9.03, 0.0, 0.0], [0.0, 9.03, 0.0], [0.0, 0.0, 26.0]], "added": ["F 9.02 2.26 13.13", "F 2.16 6.77 10.92", "F 1.98 2.26 10.90", "F 8.99 0.26 10.89", "F 7.04 2.26 10.89", "F 8.99 4.25 10.89", "F 4.62 9.02 10.87", "F 4.62 4.53 10.87"], "others": ["Hf 9.02 2.26 11.25", "Hf 2.26 6.77 9.02", "Hf 4.63 4.65 8.97", "Hf 4.63 8.89 8.97", "N 9.03 2.26 8.86", "Hf 8.91 8.88 8.79", "Hf 8.91 4.66 8.79", "Hf 2.34 2.26 8.78", "Hf 6.71 2.26 8.76", "N 4.52 2.26 8.72", "N 2.27 9.02 8.71", "N 2.27 4.52 8.71", "N 0.12 6.77 8.68", "N 4.38 6.77 8.67", "N 6.78 0.12 8.65", "N 6.78 4.40 8.65", "N 9.03 0.00 6.63", "N 9.03 4.51 6.63", "N 2.26 2.26 6.63", "N 4.51 9.03 6.61", "N 4.51 4.52 6.61", "N 6.77 2.26 6.58", "N 2.26 6.77 6.56", "Hf 4.54 6.77 6.53", "Hf 9.03 2.26 6.51", "Hf 2.28 4.55 6.51", "Hf 2.28 9.00 6.51", "Hf 6.75 8.97 6.50", "Hf 6.75 4.58 6.50", "Hf 9.00 6.77 6.50", "Hf 4.52 2.26 6.49", "N 6.76 6.77 6.47"]}, "notes_on_the_results": {"doubts": ["It's magnetic in r²SCAN+rVV10 (1.2 μB over all atoms) but hardly or not at all in RPBE, so that may be r²SCAN's known excess of magnetism."]}, "run_times": ["r²SCAN+rVV10 relaxation of the starting surface in our DFT code, with other functionals' single points (64 atoms): 7,246 s on 16 vCPUs (Intel Xeon).", "r²SCAN+rVV10 relaxations of a gas in our DFT code, with other functionals' single points, 8 runs (1 to 5 atoms): 29 to 2,175 s each on 8 vCPUs (AMD EPYC, AMD EPYC 9755, Intel Xeon).", "relaxations with the treatment undone, on the learned potential PET-MAD-S (1.6): 21 s on 32 vCPUs (AMD EPYC 9755).", "r²SCAN+rVV10 relaxations of the surfaces that products leave behind, in our DFT code, with other functionals' single points, 2 runs (63 to 68 atoms): 1,274 to 8,526 s each on 32 vCPUs (AMD EPYC, Intel Xeon 6975P-C).", "basin hopping on the learned potentials PET-MAD-XS and PET-MAD-S (1.6), 2 runs (72 atoms): 859 to 1,103 s each on 16 vCPUs (AMD EPYC).", "random changes to structures, with no calculation: 7 s on 4 vCPUs (Intel Xeon).", "relaxations with a learned potential, and not DFT, 5 runs (72 atoms): 1 to 15 s each on one shared H100.", "r²SCAN+rVV10 relaxations of a coverage's candidates in our DFT code, with other functionals' single points, 2 runs (72 atoms): 5,081 to 6,347 s each on 32 vCPUs (AMD EPYC, Intel Xeon 6975P-C).", "a look for atoms to remove, on the learned potential PET-MAD-S (1.6): 24 s on 32 vCPUs (AMD EPYC 9755)."]}